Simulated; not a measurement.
{"formula": "V2O5", "space_group": "Cc", "property": "Pockels effect", "method": {"name": "r²SCAN perturbation theory for χ⁽²⁾, the Raman tensors, the Born charges and the vibrations at Γ, in a clamped cell at 0 K and at low optical frequency", "program": "The DFT code, with our own scripts for combining those by Veithen, Gonze and Ghosez's formula", "known_error": "In our tests on ten bulk crystals with gaps over 1.5 eV in r²SCAN, a main entry was typically 16% from the measured one and 0.6 to 1.3 times it, but three or four times off against films of AlN and GaN, and other entries were rougher."}, "notes": ["r is in Voigt's notation, with x along a, y along b and z normal to both. Symmetry gives the entries that aren't listed, and all change sign in the inverted crystal.", "Each largest value is over all polarisations of the light and directions of the field. The field's sense, which isn't given, is the one that makes r positive, and its parts' signs follow that.", "A field E changes the refractive index n by −n³rE/2.", "The electrons' and the ions' parts are given for the six largest entries only.", "The remaining notes are on the crystal's structure and ground state.", "The gap in r²SCAN is typically 20 to 30% too narrow, by our tests."], "caution": "The crystal's structure or ground state is in some doubt; see the notes after the results.", "values": {"largest_r_pm_per_V": 16.6, "largest_n3r_pm_per_V": 195, "largest_n3r_over_the_permittivity_along_the_field_pm_per_V": 8.93, "of_the_largest_r": {"light_polarised": "at θ = 2° from z and φ = 180° from x", "field": "at θ = 13° from z and φ = 180° from x", "electrons_part_pm_per_V": 3.19, "ions_part_pm_per_V": 13.4, "clamped_permittivity_along_the_field": 24.6, "vibrations_that_give_most": [{"frequency_cm-1": 271, "part_pm_per_V": 3.31, "kinetic_energy": "59% on O and 41% on V"}, {"frequency_cm-1": 406, "part_pm_per_V": 2.23, "kinetic_energy": "69% on O and 31% on V"}, {"frequency_cm-1": 116, "part_pm_per_V": 2.12, "kinetic_energy": "53% on O and 47% on V"}]}, "of_the_largest_n3r": {"light_polarised": "at θ = 86° from z and φ = 0° from x", "field": "along a", "refractive_index": 2.326, "r_pm_per_V": 15.5, "electrons_part_pm_per_V": 3.53, "ions_part_pm_per_V": 11.9, "vibrations_that_give_most": [{"frequency_cm-1": 329, "part_pm_per_V": 2.15, "kinetic_energy": "68% on O and 32% on V"}, {"frequency_cm-1": 173, "part_pm_per_V": 2.11, "kinetic_energy": "73% on O and 27% on V"}]}, "of_the_largest_n3r_over_the_permittivity": {"light_polarised": "at θ = 12° from z and φ = 180° from x", "field": "at θ = 13° from z and φ = 0° from x", "refractive_index": 2.25, "r_pm_per_V": 13.8, "electrons_part_pm_per_V": 2.75, "ions_part_pm_per_V": 11.1, "clamped_permittivity_along_the_field": 17.6, "vibrations_that_give_most": [{"frequency_cm-1": 271, "part_pm_per_V": 2.76, "kinetic_energy": "59% on O and 41% on V"}, {"frequency_cm-1": 257, "part_pm_per_V": 2.55, "kinetic_energy": "79% on O and 21% on V"}]}, "r_pm_per_V": {"r33": -16.2, "r11": -14.8, "r42": -7.05, "r62": -6.32, "r51": -5.68, "r31": 3.32, "r23": -2.23, "r21": -1.73, "r53": -0.49, "r13": 0.11}, "electrons_parts_pm_per_V": {"r33": -3.04, "r11": -3.41, "r42": -0.78, "r62": -0.78, "r51": -1.03, "r31": 0.8}, "ions_parts_pm_per_V": {"r33": -13.2, "r11": -11.4, "r42": -6.26, "r62": -5.54, "r51": -4.65, "r31": 2.52}, "refractive_indices_for_light_polarised": {"at θ = 32° from z and φ = 0° from x": 2.071, "along b": 2.241, "at θ = 58° from z and φ = 180° from x": 2.507}}, "measured": ["Measured on V2O5 (Pmmn): refractive index 2.42."], "structure": {"cell": {"a": 7.603, "b": 7.31, "c": 7.568, "beta": 116.41}, "sites": [["V", "4a", 0, 0.1266, 0], ["V", "4a", 0.2024, 0.2708, 0.7061], ["O", "4a", 0.1191, 0.2632, 0.9038], ["O", "4a", 0.1623, -0.0197, 0.1732], ["O", "4a", 0.3306, 0.5039, 0.3222], ["O", "4a", 0.3906, 0.245, 0.6119], ["O", "4a", 0.5167, 0.1575, 0.0203]], "relaxed_in": "r²SCAN", "starting_structure": "a calculated one from the Open Quantum Materials Database"}, "ground_state": {"method": "r²SCAN", "program": "dft", "energy_above_hull_meV_per_atom": 15, "magnetic_order": "none"}, "notes_on_the_results": {"notes": ["The electrons' response keeps r²SCAN's own gap, which is about 1.9 eV on its k-mesh, though a mesh can miss the band edges. The cell is clamped, as above its acoustic resonances, so the part that a piezoelectric strain adds is left out.", "The remaining notes are on the crystal's structure and ground state.", "The crystal lies 15 meV per atom above another structure of this formula, one from our own calculations in space group P4/n."]}, "run_times": {"this_property": ["r²SCAN DFPT Raman tensors and χ⁽²⁾ with their ground state (14 atoms, 75 k-points, further k-points of its own for the field's response): 49 s on 16 vCPUs (AMD EPYC).", "r²SCAN DFPT Γ-point phonons, permittivity and Born charges with their ground state (14 atoms, 100 k-points, further k-points of its own for the field's response): 50 s on 16 vCPUs (AMD EPYC).", "Together these used 26 vCPU-minutes."]}}